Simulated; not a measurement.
{"formula": "CaY2Sb2", "space_group": "P4/mbm", "property": "relaxed structure and formation energy", "method": {"name": "r²SCAN+rVV10", "program": "dft"}, "notes": ["A learned potential took the relaxation's first steps, and DFT finished it. No distortion of lower symmetry was looked for, except any that an order of spins or orbitals brings, so the crystal may be unstable against one.", "The values with spin–orbit coupling rest on a further run, with no atom moved. All the others leave it out.", "The hull is built from a list of measured and predicted phases of these elements, in the same method. Most of those were relaxed by a learned potential and then loosely by DFT, which in a few left the potential's cell as it was.", "In our tests the cohesive energies of 22 transition metals missed by 0.4 eV per atom on average, and a compound carries its elements' errors in proportion.", "The states at the Fermi level are averaged over about 0.1 eV.", "The formation energy is relative to fcc Ca, hcp Y (ferromagnetic in r²SCAN+rVV10, unlike the real metal; the moments lower that metal by about 40 meV per Y atom) and rhombohedral Sb.", "Our list of phases has no other structure of this formula, so none was compared."], "values": {"formation_energy_eV_per_atom": -1.131, "energy_above_hull_meV_per_atom": 72, "cohesive_energy_eV_per_atom": 4.43, "band_gap_eV": 0.0, "states_at_fermi_level_per_eV_per_atom": 0.25, "unenhanced_sommerfeld_coefficient_mJ_per_K2_per_mol_of_atoms": 0.58, "density_g_per_cm3": 5.37, "volume_Å3_per_atom": 28.54, "magnetic_order": "none", "formation_energy_with_spin_orbit_eV_per_atom": -1.131, "band_gap_with_spin_orbit_eV": 0.0, "states_at_fermi_level_with_spin_orbit_per_eV_per_atom": 0.25, "dimensions_of_bonding": 3, "is_polar": false, "nearest_neighbours_Å": {"Y–Sb": 3.11, "Ca–Sb": 3.15}, "neighbours": {"Ca": "4 Sb at 3.15 Å and 8 Y at 3.77 Å", "Y": "6 Sb (2 at 3.11 and 4 at 3.26 Å), 1 Y at 3.58 Å and 4 Ca at 3.77 Å", "Sb": "6 Y (2 at 3.11 and 4 at 3.26 Å), 2 Ca at 3.15 Å and 1 Sb at 3.51 Å"}, "lowest_mixture_of_other_formulas": [{"formula": "Y5Sb3", "space_group": "P6_3/mcm", "share_of_atoms": 0.533, "formation_energy_eV_per_atom": -1.117, "structure_is_from": "the Materials Project"}, {"formula": "Ca3YSb3", "space_group": "R3c", "share_of_atoms": 0.467, "formation_energy_eV_per_atom": -1.3, "structure_is_from": "our own calculations"}], "energy_above_that_mixture_meV_per_atom": 72}, "structure": {"cell": {"a": 8.278, "c": 4.165}, "sites": [["Ca", "2a", 0, 0, 0], ["Y", "4h", 0.153, 0.653, 0.5], ["Sb", "4g", 0.3502, 0.8502, 0]], "relaxed_in": "r²SCAN+rVV10", "before_relaxation": {"source": "a calculated one from the Alexandria database", "space_group": "P4/mbm", "cell": {"a": 8.336, "c": 4.177}, "sites": [["Ca", "2a", 0, 0, 0], ["Y", "4h", 0.1531, 0.6531, 0.5], ["Sb", "4g", 0.3513, 0.8513, 0]]}}, "notes_on_the_results": {"notes": ["No lower state came from starting with parallel spins.", "It has no gap, as the valence and conduction bands overlap, by at least 0.38 eV.", "With spin–orbit coupling it has no gap, as the valence and conduction bands overlap by at least 0.38 eV. Without it there is none, as they overlap by at least 0.38 eV. The two overlaps come from different k-points, so a change in them needn't all be the coupling's."], "on_the_method": {"known_error": "On compounds with a large volume per atom in our tests, it missed measured formation enthalpies by 0.06 eV per atom and volumes by 1.7% on average. Its competing phases and elements may have used any of our builds. Put on one zero, their energies agreed within 0.13 meV per atom in nine of ten, but about one magnetic run in fifty ended in another state."}}, "run_times": {"relaxation_and_ground_state": ["The learned potential PET-MAD, first guess at the structure, which DFT may not use (10 atoms): 13 s on 4 vCPUs (AMD EPYC).", "r²SCAN+rVV10 single point, 5 runs (10 atoms): from 10 s (108 k-points, light settings) to 21 s (108 k-points, spin-polarised, light settings) on 4 vCPUs (AMD EPYC), summing to 86 s.", "r²SCAN+rVV10 relaxation (10 atoms, 160 k-points, 5 steps): 13 s on 16 vCPUs (AMD EPYC).", "r²SCAN+rVV10 single point with band energies, 2 runs (10 atoms, 160 k-points): 13 s (bands at 289 k-points) and 15 s (bands at 103 k-points) on 16 vCPUs (AMD EPYC).", "r²SCAN+rVV10 single point with band energies, 2 runs (10 atoms, 160 k-points): 17 s (bands at 24 k-points) and 17 s (bands at 17 k-points) on 4 vCPUs (AMD EPYC).", "r²SCAN+rVV10 single point with density of states (10 atoms, 64 k-points, 512-point k-mesh for the density of states): 9 s on 16 vCPUs (AMD EPYC).", "r²SCAN+rVV10+SOC single point with density of states (10 atoms, 64 k-points, 512-point k-mesh for the density of states): 23 s on 16 vCPUs (AMD EPYC).", "r²SCAN+rVV10+SOC single point with band energies (10 atoms, 64 k-points, bands at 13 k-points): 11 s on 16 vCPUs (AMD EPYC).", "Together these used 31 vCPU-minutes."]}}